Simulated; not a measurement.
{"formula": "CsSbBr4", "space_group": "P2_1/c", "property": "relaxed structure and formation energy", "method": {"name": "r²SCAN+rVV10", "program": "dft"}, "notes": ["The values with spin–orbit coupling rest on a further run, with no atom moved. All the others leave it out.", "The hull is built from a list of measured and predicted phases of these elements, in the same method. Most of those were relaxed by a learned potential and then loosely by DFT, which in a few left the potential's cell as it was.", "A label such as Br1 counts that element's sites, in the structure's order.", "The formation energy is relative to bcc Cs, rhombohedral Sb and solid Br₂.", "Our list of phases has no other structure of this formula, so none was compared.", "The gap of a halide in r²SCAN+rVV10 is typically 25 to 35% too narrow, by our tests."], "caution": "Some of these results are doubtful; see the notes after them.", "values": {"formation_energy_eV_per_atom": -1.161, "energy_above_hull_meV_per_atom": 36, "cohesive_energy_eV_per_atom": 2.74, "band_gap_eV": 2.0, "gap_is_direct": true, "least_direct_gap_eV": 2.0, "density_g_per_cm3": 4.26, "volume_Å3_per_atom": 37.34, "magnetic_order": "none", "formation_energy_with_spin_orbit_eV_per_atom": -1.154, "band_gap_with_spin_orbit_eV": 1.94, "least_direct_gap_with_spin_orbit_eV": 1.94, "dimensions_of_bonding": 3, "is_polar": false, "nearest_neighbours_Å": {"Sb–Br": 2.6, "Cs–Br": 3.59}, "neighbours": {"Cs": "10 Br at 3.59 to 4.00 Å [1 more Br at 4.60 Å]", "Sb": "5 Br at 2.60 to 3.06 Å [1 more Br at 3.60 Å]", "Br1": "2 Sb at 2.95 and 3.06 Å (152° apart) and 3 Cs (1 at 3.72, 1 at 3.88 and 1 at 3.99 Å)", "Br2": "1 Sb at 2.60 Å and 3 Cs (1 at 3.74, 1 at 3.84 and 1 at 4.00 Å)", "Br3": "1 Sb at 2.64 Å and 2 Cs at 3.59 and 3.64 Å", "Br4": "1 Sb at 2.60 Å and 2 Cs at 3.79 and 3.83 Å"}, "lowest_mixture_of_other_formulas": [{"formula": "Cs3Sb2Br9", "space_group": "P-3m1", "share_of_atoms": 0.583, "formation_energy_eV_per_atom": -1.349, "structure_is_from": "the Materials Project"}, {"formula": "CsSb2Br7", "space_group": "P-1", "share_of_atoms": 0.417, "formation_energy_eV_per_atom": -0.985, "structure_is_by_analogy": true}], "energy_above_that_mixture_meV_per_atom": 36}, "structure": {"cell": {"a": 10.716, "b": 7.68, "c": 12.016, "beta": 115.02}, "sites": [["Cs", "4e", 0.2214, 0.2122, 0.0519], ["Sb", "4e", 0.2217, 0.7679, 0.8], ["Br", "4e", 0.0462, 0.0458, 0.2402], ["Br", "4e", 0.156, 0.7015, 0.0666], ["Br", "4e", 0.3628, 0.0621, 0.8464], ["Br", "4e", 0.4302, 0.5681, 0.8333]], "relaxed_in": "r²SCAN+rVV10", "before_relaxation": {"source": "a calculated one from the Alexandria database", "space_group": "P2_1/c", "cell": {"a": 10.999, "b": 8.224, "c": 11.884, "beta": 108.84}, "sites": [["Cs", "4e", 0.2392, 0.2484, 0.0611], ["Sb", "4e", 0.1992, 0.7439, 0.7916], ["Br", "4e", 0.0479, 0.0646, 0.249], ["Br", "4e", 0.1597, 0.7285, 0.061], ["Br", "4e", 0.3454, 0.0103, 0.8451], ["Br", "4e", 0.4013, 0.5517, 0.8315]]}}, "notes_on_the_results": {"notes": ["DFT reaches this structure both by itself and after a learned potential has taken the relaxation's first steps. No distortion of lower symmetry was looked for, except any that an order of spins or orbitals brings, so the crystal may be unstable against one.", "The crystal's relaxation moved far from the starting structure.", "Through its 5 Br, Sb shares corners with 2 Sb (Sb–Br–Sb 152°). That count leaves out Cs.", "No moments survive from a start with parallel spins.", "The band gap is direct, at Γ."], "on_the_method": {"known_error": "On compounds with a large volume per atom in our tests, it missed measured formation enthalpies by 0.06 eV per atom and volumes by 1.7% on average. Its competing phases and elements may have used any of our builds. Put on one zero, their energies agreed within 0.13 meV per atom in nine of ten, but about one magnetic run in fifty ended in another state."}}, "run_times": {"relaxation_and_ground_state": ["The learned potential PET-MAD, first guess at the structure, which DFT may not use (24 atoms): 10 s on 4 vCPUs (AMD EPYC).", "r²SCAN+rVV10 single point, 2 runs (24 atoms, 12 k-points, spin-polarised): 14 to 36 s each on 16 vCPUs (Intel Xeon).", "r²SCAN+rVV10 single point (24 atoms, 9 k-points): 42 s on 4 vCPUs (Intel Xeon).", "r²SCAN+rVV10 relaxation, 5 runs (24 atoms): from 10 s (9 k-points, 2 steps) to 46 s (48 k-points, 2 steps) on 16 vCPUs (Intel Xeon), summing to 2.5 min.", "r²SCAN+rVV10 single point with band energies, 2 runs (24 atoms, 18 k-points): 17 s (bands at 5 k-points) and 34 s (bands at 59 k-points) on 16 vCPUs (Intel Xeon).", "r²SCAN+rVV10+SOC single point with band energies (24 atoms, 9 k-points, bands at 12 k-points): 42 s on 16 vCPUs (Intel Xeon).", "Together these used 81 vCPU-minutes."]}}